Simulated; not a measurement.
{"formula": "Pr2Zn6Ge3", "space_group": "P-62m", "property": "surface energy and work function", "of": {"face": "(1 0 -1 0)", "termination": "Ge, with Pr at 0.30 Å beneath it as cut"}, "method": {"name": "r²SCAN on a slab", "program": "our DFT code", "known_error": "In our r²SCAN tests, work functions were 0.2 eV too low on average and up to 0.7 (37 faces of 16 crystals), and five elements' mean surface energies within 21% of measurement; compounds' are untested."}, "notes": ["The surface stress is rough: in our test on one face of a metal, it went from 0.8 to 1.9 N/m with the mesh and the thickness.", "The cut breaks 19.2 Pr–Zn (3.24 to 3.41 Å), 12.8 Pr–Ge (3.15 Å) and 6.4 Zn–Ge (2.53 Å) bonds per nm², for the two new faces together.", "The slab is bare and stoichiometric. A learned potential (PET-OMat) chose its cut and starting positions, from which r²SCAN relaxed it. A reconstruction may have been missed, and no other thickness was tried.", "The remaining notes are on the crystal's structure and ground state.", "Pr is calculated as trivalent, with its 4f electrons held in the core, so their moment and levels are left out. Its PAW file is pslibrary's, regenerated with an added f projector that was set by agreement with VASP."], "structure": {"cell": {"a": 7.621, "c": 4.105}, "sites": [["Pr", "2c", "1/3", "2/3", 0], ["Zn", "3f", 0.1878, 0, 0], ["Zn", "3g", 0.7102, 0, 0.5], ["Ge", "3g", 0.3784, 0, 0.5]], "relaxed_in": "r²SCAN", "starting_structure": "a measured one from the Crystallography Open Database", "slab": {"atoms": 22, "thickness_A": 13.2, "surface_cell": {"a": 4.11, "b": 7.62, "gamma": 90.0}}}, "values": {"surface_energy_J_per_m2": 1.13, "work_function_eV": 3.41, "tensile_surface_stress_averaged_over_directions_N_per_m": 0.1, "outer_atoms_move_out_from_slab_middle_A": {"Ge": 0.06}}, "ground_state": {"method": "r²SCAN", "program": "our DFT code", "energy_above_hull_meV_per_atom": 0, "magnetic_order_without_4f_moments": "none"}, "run_times": {"this_property": ["The learned potential PET-OMat, first guess at the structure, which DFT may not use (11 atoms): 10 s on 4 vCPUs (AMD EPYC).", "The learned potential PET-OMat, screening and relaxations of candidate slabs, 3 runs (at most 112 atoms): from 33 s (1 face) to 4.7 min (11 faces) on 16 vCPUs (AMD EPYC), summing to 6.3 min.", "Our DFT code, r²SCAN relaxation in a fixed cell, 4 runs (cell with vacuum): from 43 s (33 atoms, 25 k-points, 5 steps) to 6.2 min (88 atoms, 15 k-points, 8 steps) on 16 vCPUs, summing to 9.7 min.", "Our DFT code, r²SCAN single point, 7 runs: from 42 s (33 atoms, 64 k-points, cell with vacuum) to 15 min (88 atoms, 28 k-points, cell with vacuum) on 16 vCPUs (Intel Xeon), summing to 24 min.", "Our DFT code, r²SCAN single point (11 atoms, 1,024 k-points): 59 s on 4 vCPUs (Intel Xeon).", "Together these used 11 vCPU-hours.", "These runs were for 4 cuts of its faces together."]}}